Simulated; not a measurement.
{"formula": "In4GeSb2Te", "space_group": "I-42m", "property": "a calculation that gave no result", "of": {"calculation": "an absorption spectrum with spin–orbit coupling", "settings": {"gap": "HSE06", "wavelength": 589, "thickness": 500}}, "method": {"name": "an absorption spectrum with spin–orbit coupling, for the crystal as relaxed in r²SCAN+rVV10", "program": "dft"}, "notes": ["The remaining notes are on the crystal's structure and ground state.", "The ground state's two gaps alone don't show whether spin–orbit coupling has inverted the bands.", "Without spin–orbit coupling, a narrow gap in r²SCAN+rVV10 of a compound of Sb, Te, Hg or Tl can be too wide as well as too narrow.", "With spin–orbit coupling a gap in r²SCAN+rVV10 is usually too narrow, unless the bands are inverted, so it needn't be nearer the real one than the gap without."], "structure": {"cell": {"a": 6.443, "c": 12.898}, "sites": [["In", "8i", 0.2283, 0.2283, 0.1226], ["Ge", "2a", 0, 0, 0], ["Sb", "4d", 0, 0.5, 0.25], ["Te", "2b", 0, 0, 0.5]], "relaxed_in": "r²SCAN+rVV10", "starting_structure": "a calculated one from the Materials Project"}, "ground_state": {"method": "r²SCAN+rVV10", "program": "dft", "energy_above_hull_meV_per_atom": 6, "magnetic_order": "none"}, "notes_on_the_results": {"notes": ["With spin–orbit coupling r²SCAN's bands have no gap, against 0.16 eV without it, and a metal's spectrum with the coupling hasn't been set up here."]}, "run_times": {"this_calculation": ["r²SCAN single point, 2 runs (8 atoms): 5 s (32 k-points) and 10 s (147 k-points) on 4 vCPUs (AMD EPYC).", "r²SCAN single point with band energies, 4 runs (8 atoms, 5×5×5 k-mesh): from 11 s (bands at 10 k-points) to 25 s (bands at 61 k-points) on 4 vCPUs (AMD EPYC), summing to 59 s.", "r²SCAN+SOC single point with band energies (8 atoms, 75 k-points, with a search for the band edges): 1.8 min on 16 vCPUs (AMD EPYC).", "Together these used 33 vCPU-minutes."]}}